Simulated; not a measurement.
{"formula": "C26H42Cl4N4O", "space_group": "P1", "property": "band gap", "method": {"name": "HSE06, without phonons or spin–orbit coupling, but for the values that name the coupling", "program": "dft", "known_error": "In our tests on crystals of molecules or rare-gas atoms, HSE06's gap was 2 to 4.6 eV narrower than our G₀W₀'s and 3.8 narrower than one measured band gap, though 0.3 above one edge of absorption."}, "notes": ["Coordinates of k are in the reciprocal axes of the conventional cell."], "values": {"band_gap_eV": 4.05, "gap_type": "indirect, but nearly direct", "valence_top_at": "zone-boundary point k = (0, 0.5, −0.5)", "conduction_bottom_at": "zone-boundary point k = (0.5, 0, 0)", "least_direct_gap_eV": 4.06, "least_direct_gap_at": "zone-boundary point k = (0.5, −0.5, 0)", "band_gap_with_spin_orbit_eV": 4.04}, "structure": {"cell": {"a": 6.685, "b": 9.32, "c": 11.32, "alpha": 103.81, "beta": 91.97, "gamma": 97.9}, "sites": [["C", "1a", 0, 0, 0], ["C", "1a", -0.0257, 0.3861, 0.5194], ["C", "1a", 0.0221, 0.5169, 0.4633], ["C", "1a", 0.0584, 0.6668, 0.5571], ["C", "1a", 0.0912, 0.5071, 0.8879], ["C", "1a", 0.0828, 0.8008, 0.5002], ["C", "1a", 0.1454, 0.3077, 0.9781], ["C", "1a", 0.1223, 0.3376, 0.5825], ["C", "1a", 0.1208, 0.6862, 0.2745], ["C", "1a", 0.1549, 0.5247, 0.2607], ["C", "1a", 0.22, 0.4402, 0.9473], ["C", "1a", 0.2213, 0.7914, 0.3939], ["C", "1a", 0.4024, 0.5824, 0.4344], ["C", "1a", 0.4247, 0.7439, 0.4215], ["C", "1a", 0.5106, 0.0388, 0.057], ["C", "1a", 0.5295, 0.8743, 0.0437], ["C", "1a", 0.7303, 0.8526, 0.1028], ["C", "1a", 0.7342, 0.1844, 0.5552], ["C", "1a", 0.7858, 0.9731, 0.2222], ["C", "1a", 0.7781, 0.3087, 0.5077], ["C", "1a", 0.8018, 0.1323, 0.2044], ["C", "1a", 0.8208, 0.318, 0.8906], ["C", "1a", 0.8495, 0.0993, 0.9764], ["C", "1a", 0.9003, 0.8482, 0.0146], ["C", "1a", 0.888, 0.1396, 0.6153], ["C", "1a", 0.9437, 0.244, 0.9492], ["H", "1a", 0.0186, 0.7937, 0.0469], ["H", "1a", -0.0414, 0.6913, 0.2669], ["H", "1a", 0.0211, 0.447, 0.217], ["H", "1a", 0.0949, 0.9846, 0.9224], ["H", "1a", 0.0998, 0.057, 0.081], ["H", "1a", 0.1382, 0.608, 0.8583], ["H", "1a", 0.1428, 0.899, 0.5729], ["H", "1a", 0.1887, 0.1807, 0.6738], ["H", "1a", 0.1905, 0.6705, 0.6184], ["H", "1a", 0.1851, 0.7231, 0.1972], ["H", "1a", 0.2481, 0.2563, 0.0253], ["H", "1a", 0.2209, 0.3819, 0.3657], ["H", "1a", 0.2786, 0.391, 0.6007], ["H", "1a", 0.2513, 0.904, 0.3792], ["H", "1a", 0.2871, 0.4991, 0.2102], ["H", "1a", 0.3775, 0.4888, 0.9685], ["H", "1a", 0.4039, 0.8259, 0.0884], ["H", "1a", 0.427, 0.0822, 0.1357], ["H", "1a", 0.4248, 0.5755, 0.5285], ["H", "1a", 0.4408, 0.0582, 0.9749], ["H", "1a", 0.5029, 0.8179, 0.5048], ["H", "1a", 0.5132, 0.8129, 0.9478], ["H", "1a", 0.5095, 0.521, 0.3801], ["H", "1a", 0.5209, 0.753, 0.3465], ["H", "1a", 0.5757, 0.9217, 0.7194], ["H", "1a", 0.582, 0.1239, 0.5459], ["H", "1a", 0.6521, 0.7722, 0.7201], ["H", "1a", 0.662, 0.2764, 0.8626], ["H", "1a", 0.6847, 0.2461, 0.093], ["H", "1a", 0.6691, 0.9589, 0.2857], ["H", "1a", 0.6572, 0.3424, 0.459], ["H", "1a", 0.7061, 0.7434, 0.1243], ["H", "1a", 0.7129, 0.2, 0.2682], ["H", "1a", 0.7473, 0.0381, 0.8977], ["H", "1a", 0.7933, 0.4947, 0.8182], ["H", "1a", 0.8385, 0.778, 0.9255], ["H", "1a", 0.8682, 0.0433, 0.6541], ["H", "1a", 0.8931, 0.5147, 0.4002], ["H", "1a", 0.9298, 0.9611, 0.2649], ["H", "1a", 0.9581, 0.1878, 0.2152], ["H", "1a", 0.9285, 0.6714, 0.6133], ["H", "1a", 0.9331, 0.8179, 0.4685], ["O", "1a", 0.6956, 0.8721, 0.7085], ["N", "1a", 0.0746, 0.2184, 0.628], ["N", "1a", 0.1991, 0.4953, 0.3825], ["N", "1a", 0.713, 0.1348, 0.0817], ["N", "1a", 0.8963, 0.4446, 0.862], ["Cl", "1a", 0.3043, 0.1809, 0.3393], ["Cl", "1a", 0.3669, 0.082, 0.7617], ["Cl", "1a", 0.5582, 0.553, 0.7423], ["Cl", "1a", 0.6408, 0.457, 0.1484]], "relaxed_in": "r²SCAN+rVV10", "starting_structure": "a measured one from the Crystallography Open Database"}, "ground_state": {"method": "r²SCAN+rVV10", "program": "dft", "energy_above_hull_meV_per_atom": 144, "band_gap_eV": 3.12, "magnetic_order": "none"}, "notes_on_the_results": {"notes": ["The gap with spin–orbit coupling is HSE06's, less the 0.01 eV that the coupling takes from the gap in r²SCAN on this structure.", "The remaining notes are on the crystal's structure and ground state.", "Its volume ends 6% smaller than in the measured structure from which it began. The calculation leaves out thermal and zero-point expansion."]}, "run_times": {"this_property": ["HSE06 single point with band energies (77 atoms, 12 k-points, bands at 6 k-points): 51 s on 32 vCPUs (Intel Xeon).", "r²SCAN single point, 2 runs (77 atoms): 28 s (18 k-points) and 71 s (72 k-points) on 16 vCPUs (Intel Xeon).", "r²SCAN single point with band energies, 2 runs (77 atoms, 18 k-points): 66 s (bands at 67 k-points) and 70 s (bands at 96 k-points) on 16 vCPUs (Intel Xeon).", "r²SCAN+SOC single point with band energies (77 atoms, 18 k-points, with a search for the band edges over many further k-points): 3.3 min on 16 vCPUs (Intel Xeon).", "Together these used 2.4 vCPU-hours.", "Of these, the runs added for a study of the band edges with spin–orbit coupling (methods run: r²SCAN, r²SCAN+SOC) used 1.9 vCPU-hours.", "A calculation may also rest on runs that weren't added for it."]}}